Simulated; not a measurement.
{"formula": "K2Ag4S3", "space_group": "C2/m", "property": "Bader charges", "method": {"name": "r²SCAN, with Bader's analysis of the density", "program": "our DFT code", "known_error": "In our tests on over 100 crystals, our DFT code's and VASP's mean charges of an element differed by 0.01 e in the median, and by about 0.3 e at most, in perchlorates, where our DFT code's match a calculation with all the electrons."}, "notes": ["Sites are numbered by element in the order of the structure's list, and are given only where an element's atoms differ by 0.05 e or more.", "A Bader charge is not an oxidation state: in a salt it's usually smaller, and in an alloy it also counts how the atoms share the space.", "Our own script averages the atoms' charges, and gives any maximum of the density on a bond between two like atoms of a non-metal or metalloid to those atoms.", "The remaining notes are on the crystal's structure and ground state.", "r²SCAN puts Cu's and Ag's filled d levels too high, so such a compound's gap is typically 0.6 to 1.1 eV too narrow, and can close."], "values": {"mean_charges_e": {"K": 0.81, "Ag": 0.3, "S": -0.94}, "charges_of_unlike_sites_e": {"S1": -0.89, "S2": -1.0, "S3": -0.93}, "mean_basin_volumes_Å3": {"K": 21.0, "Ag": 19.6, "S": 28.6}}, "structure": {"cell": {"a": 17.573, "b": 4.265, "c": 11.586, "beta": 108.25}, "sites": [["K", "4i", 0.1679, 0, 0.3404], ["K", "4i", 0.3134, 0, 0.1587], ["Ag", "4i", 0.092, 0, 0.0111], ["Ag", "4i", 0.0888, 0, 0.5848], ["Ag", "4i", 0.4777, 0, 0.8677], ["Ag", "4i", 0.4868, 0, 0.6223], ["S", "4i", 0.0332, 0, 0.7753], ["S", "4i", 0.3378, 0, 0.886], ["S", "4i", 0.354, 0, 0.4595]], "relaxed_in": "r²SCAN", "starting_structure": "a measured one from the Crystallography Open Database"}, "ground_state": {"method": "r²SCAN", "program": "our DFT code", "energy_above_hull_meV_per_atom": 0, "magnetic_order": "none"}, "run_times": {"this_property": ["Our DFT code, r²SCAN single point with Bader charges (18 atoms, 120 k-points): 15 s on 16 vCPUs (AMD EPYC)."]}}